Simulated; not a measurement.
{"formula": "Ce2NI3", "space_group": "C2/m", "property": "magnetic ground state among collinear orders", "method": {"name": "r²SCAN+rVV10", "program": "dft", "known_error": "On compounds of Ce, Yb and the actinides in our tests, it told rightly whether a magnet has a net moment or is an antiferromagnet in 29 of 41, and gave moments to 30 of 43 that have no magnetic order. Its competing phases and elements may have used any of our builds. Put on one zero, their energies agreed within 0.13 meV per atom in nine of ten, but about one magnetic run in fifty ended in another state."}, "notes": ["The moments are spins alone, and a site's is that within a sphere whose radius is about 0.4 of its atom's shortest bond.", "A label such as Ce1 counts that element's sites, in the structure's order.", "The values with spin–orbit coupling rest on a further run, with no atom moved and the spins started along c. All the others leave it out. A small change in Ce's spin doesn't show that the coupling matters little.", "r²SCAN leaves the 4f electron of trivalent Ce at the Fermi level, which can make an insulator a metal. A partly filled 4f shell has several states in r²SCAN, and a calculation can end in one that is up to 0.1 eV per atom above the lowest.", "Beside the open 4f shell of trivalent Ce, Eu or Yb, the gap in r²SCAN+rVV10 usually opens at the 4f levels, and was 4 to 8 times too narrow in our tests on five oxides.", "The moment on Ce is the spin alone, without the orbital moment, which opposes the spin and is usually larger."], "caution": "Some of these results are doubtful; see the notes after them.", "structure": {"cell": {"a": 18.658, "b": 4.131, "c": 11.931, "beta": 120.94}, "sites": [["Ce", "4i", 0.0753, 0, 0.4565], ["Ce", "4i", 0.3723, 0, 0.2242], ["N", "4i", 0.0674, 0, 0.6437], ["I", "4i", 0.1616, 0, 0.0132], ["I", "4i", 0.2734, 0, 0.3801], ["I", "4i", 0.452, 0, 0.7707]], "relaxed_in": "r²SCAN+rVV10", "starting_structure": "a calculated one from the Alexandria database"}, "values": {"magnetic_order": "antiferromagnetic", "kind_of_order_is_decided_in_this_method": true, "net_moment_μB_per_formula_unit": 0.0, "site_moments_μB": {"Ce1": [0.79, -0.79], "Ce2": [0.96, -0.96], "N": [0.03, -0.03]}, "with_spin_orbit": {"sizes_of_spin_moments_μB": {"Ce": {"from": 0.77, "to": 0.95}}}, "without_it_on_the_same_k_points": {"sizes_of_spin_moments_μB": {"Ce": {"from": 0.79, "to": 0.96}}}, "list_of_orders": [{"order": "the ground state's order (spins opposed in none of the Ce1–Ce1 pairs at 3.46 Å, half of the Ce1–Ce2 pairs at 3.93 Å, half of the Ce2–Ce2 pairs at 5.35 Å, half of the Ce1–Ce1 pairs at 6.39 Å and all of the Ce1–Ce2 pairs at 7.35 Å)", "energy_meV_per_magnetic_atom": -6.7}, {"order": "spins opposed in none of the Ce1–Ce1 pairs at 3.46 Å, half of the Ce1–Ce2 pairs at 3.93 Å, half of the Ce2–Ce2 pairs at 5.35 Å, half of the Ce1–Ce1 pairs at 6.39 Å and none of the Ce1–Ce2 pairs at 7.35 Å", "energy_meV_per_magnetic_atom": -6.7}, {"order": "spins opposed in all of the Ce1–Ce1 pairs at 3.46 Å, half of the Ce1–Ce2 pairs at 3.93 Å, half of the Ce2–Ce2 pairs at 5.35 Å, half of the Ce1–Ce1 pairs at 6.39 Å and none of the Ce1–Ce2 pairs at 7.35 Å", "energy_meV_per_magnetic_atom": -5.1}, {"order": "spins opposed in none of the Ce1–Ce1 pairs at 3.46 Å, all of the Ce1–Ce2 pairs at 3.93 Å, none of the Ce2–Ce2 pairs at 5.35 Å, none of the Ce1–Ce1 pairs at 6.39 Å and all of the Ce1–Ce2 pairs at 7.35 Å", "energy_meV_per_magnetic_atom": 0}]}, "ground_state": {"method": "r²SCAN+rVV10", "program": "dft", "energy_above_hull_meV_per_atom": 44}, "notes_on_the_results": {"notes": ["By their coarse meshes of k-points, the list's energies can be several meV off.", "The crystal lies 44 meV per atom above another structure of this formula, one built by analogy with a form of Gd₂NBr₃, in space group P-1.", "Spins are parallel out to 3.46 Å, and opposed in half of the Ce1–Ce2 pairs at 3.94 Å and in half at 3.99 Å.", "This is the lowest state found from 27 collinear starts. The list's distances and energies, per Ce, are from rougher runs with fewer k-points, on the structure relaxed from parallel spins. With the two compared states relaxed and with the full k-points, this state lies 10.9 meV per Ce below the state that parallel spins led to. Some spins of a parallel start turned over by themselves, so there is no relaxed parallel state to compare with. The list leaves out further states, from −5.0 up.", "In its magnetic order, a distortion strains the crystal by up to 0.3% and shifts atoms by up to 0.02 Å, which is averaged out in the structure that is given.", "The ground state's band edges weren't searched for again with spin–orbit coupling, so its gap with that may be too wide."]}}